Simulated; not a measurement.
{"formula": "Cr6GaSi", "space_group": "Pm-3", "property": "electric field gradients and quadrupole couplings", "method": {"name": "r²SCAN", "program": "dft", "known_error": "In our tests on 74 crystals, none a known magnet or with a U, 83 quadrupole couplings lay typically 10% from the measured ones, but small ones can be far off, and in four salts with nearly degenerate d orbitals Fe's Mössbauer splittings were mostly 1.6 to 3 times too large."}, "notes": ["The gradients are for atoms at rest. Vzz is the tensor's principal value of largest size. A coupling is the size of eQVzz/h, for the isotope's tabulated quadrupole moment Q (Stone, IAEA, INDC(NDS)-0833, 2021).", "The gradients are those of the magnetic state, whose order, uneven filling of the orbitals or slight distortion can give a site a gradient or an asymmetry that the structure's symmetry forbids. Where it makes a site's atoms differ, the largest is given. An NQR line leaves out the hyperfine field of that order, which would split it.", "The remaining notes are on the crystal's structure and ground state.", "r²SCAN puts the magnetic metals Cr, Fe and Co too low in energy beside many of their compounds, so one that has been made can seem unstable, most of all where that element is among its competing phases.", "r²SCAN can give a metal moments that are too large, or that the real one lacks, and can choose the wrong order."], "caution": "Some of these results are doubtful; see the notes after them.", "values": {"sites": {"Cr": {"Vzz_1e21_V_per_m2": 2.37, "asymmetry": 0.76, "Vzz_axis": "towards a neighbouring Cr", "isotope": "53Cr", "quadrupole_coupling_size_MHz": 8.58, "highest_NQR_line_MHz": 4.68}, "Ga": {"Vzz_1e21_V_per_m2": 0.19, "asymmetry": 0.0, "isotope": "69Ga", "quadrupole_coupling_size_MHz": 0.766, "highest_NQR_line_MHz": 0.383}, "Si": {"Vzz_1e21_V_per_m2": 0.27, "asymmetry": 0.0}}}, "structure": {"cell": {"a": 4.631}, "sites": [["Cr", "6f", 0.2556, 0, 0.5], ["Ga", "1a", 0, 0, 0], ["Si", "1b", 0.5, 0.5, 0.5]], "relaxed_in": "r²SCAN", "starting_structure": "a calculated one, made by putting other elements into a structure from the Materials Project or the Crystallography Open Database and relaxing it with the learned potential PET-OMat"}, "ground_state": {"method": "r²SCAN", "program": "dft", "energy_above_hull_meV_per_atom": 74, "magnetic_order": "antiferromagnetic"}, "notes_on_the_results": {"notes": ["By Löwdin's projections, Cr's d orbitals hold 5.19 electrons, and dxy + dx²−y² − (dxz + dyz)/2 − dz² is +0.04, with z along the axis of Vzz. These counts move charge from anions to cations, so they compare only between sites with like neighbours, and to about 0.03 electron. A positive imbalance makes Vzz more positive, but uneven p orbitals, which aren't counted, often outweigh it.", "At Ga and Si, a coarser mesh of k-points may change the gradient by up to a quarter, or by 0.04 × 10²¹ V/m² where it is small.", "The remaining notes are on the crystal's structure and ground state.", "In its magnetic order, a distortion strains the crystal by up to 1.0%, which is averaged out in the structure that is given."]}, "run_times": {"this_property": ["r²SCAN single point with electric field gradients, 2 runs (8 atoms, spin-polarised): 93 s (2,000 k-points) and 3.6 min (4,394 k-points) on 16 vCPUs (AMD EPYC).", "r²SCAN single point (8 atoms, 896 k-points, spin-polarised): 65 s on 16 vCPUs (AMD EPYC).", "Together these used 1.7 vCPU-hours."]}}